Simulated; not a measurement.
{"formula": "TaNbGaC", "space_group": "P6_3/mmc", "property": "random alloy", "of": {"alloy": "(Ta1-xNbx)2GaC", "x": 0.5}, "method": {"name": "r²SCAN on a special quasirandom cell of 56 atoms, at 0 K and without the entropy of mixing", "program": "The DFT code, and icet 4.0 for the arrangement", "known_error": "We have no test on such alloys, and in our tests on eight alloys of two metals, the mixing energy missed the measured or fitted one by 17 meV per atom on average, and by 48 in Cu–Au."}, "notes": ["Neither end member was found to have moments, and the cell was calculated without spin.", "The distances are means over each shared site's 3 nearest atoms.", "The formation energy is relative to bcc Nb, bcc Ta, α-Ga and graphite."], "structure": {"cell": {"a": 3.123, "c": 13.555}, "sites": [[{"Ta": 0.5, "Nb": 0.5}, "4f", "1/3", "2/3", 0.5904], ["Ga", "2c", "1/3", "2/3", 0.25], ["C", "2a", 0, 0, 0]], "relaxed_in": "r²SCAN", "starting_structure": "one between the relaxed Ta2GaC and Nb2GaC, both begun in the structure of Ta2GaC, which is a calculated one from the Materials Project"}, "values": {"mixing_energy_meV_per_atom": -3.0, "interaction_parameter_eV_per_shared_site": -0.024, "formation_energy_eV_per_atom": -0.594, "density_g_per_cm3": 10.32, "volume_Å3_per_atom": 14.31, "volume_above_vegards_law_percent": 0.0, "mean_nearest_neighbour_distances_Å": {"Ta–C": 2.17, "Nb–C": 2.19}}, "ground_state": {"method": "r²SCAN", "program": "dft", "energy_above_hull_meV_per_atom": 8}, "notes_on_the_results": {"notes": ["Among measured and predicted phases the hull is of TaNb2GaC2 (P6_3/mmc), Ta2C (P-3m1), Nb5Ga13 (Cmmm) and Nb10Ga6C (P-31m), and lies 11 meV per atom below the end members in this structure, from which the mixing energy is taken.", "The mixing energy takes the end members on the cell's own k-points, and would be −3.7 meV per atom with them on their usual meshes. In our tests on small cells of metals, the k-points left errors of up to 4 meV per atom in the mixing energy.", "The structure is the supercell's average, in Ta2GaC's symmetry, and the atoms lie up to 0.03 Å from its sites. A learned potential took the relaxation's first steps, and DFT finished it.", "Another structure of this formula, one from OQMD in space group P6_3mc, is level with the crystal, and has nearly the same volume."]}, "run_times": {"this_property": ["r²SCAN single point, 5 runs (8 atoms): from 5 s (363 k-points, light settings) to 18 s (1,024 k-points) on 4 vCPUs (Intel Xeon), summing to 50 s.", "r²SCAN relaxation (8 atoms, 432 k-points, 6 steps): 11 s on 4 vCPUs (Intel Xeon).", "r²SCAN single point with band energies (8 atoms, 507 k-points, bands at 164 k-points): 15 s on 4 vCPUs (Intel Xeon 6975P-C).", "r²SCAN single point with density of states (8 atoms, 300 k-points, 2,400-point k-mesh for the density of states): 9 s on 4 vCPUs (Intel Xeon 6975P-C).", "r²SCAN+SOC single point with density of states (8 atoms, 300 k-points, 2,400-point k-mesh for the density of states): 32 s on 4 vCPUs (AMD EPYC).", "The learned potential PET-MAD, first guess at the structure, which DFT may not use (8 atoms): 12 s on 4 vCPUs (AMD EPYC).", "r²SCAN single point, 5 runs (8 atoms): from 8 s (363 k-points, light settings) to 20 s (1,024 k-points) on 4 vCPUs (Intel Xeon), summing to 62 s.", "r²SCAN single point, 3 runs: from 24 s (8 atoms, 840 k-points) to 3.3 min (56 atoms, 120 k-points) on 16 vCPUs (Intel Xeon), summing to 4.3 min.", "r²SCAN relaxation (8 atoms, 432 k-points, 5 steps): 16 s on 4 vCPUs (Intel Xeon).", "r²SCAN relaxation (56 atoms, 60 k-points, 4 steps): 7.1 min on 16 vCPUs (Intel Xeon).", "r²SCAN single point with band energies (8 atoms, 441 k-points, bands at 164 k-points): 28 s on 4 vCPUs (Intel Xeon).", "The learned potential PET-MAD, relaxations of the shaken end members, with the choice of their supercell (56 atoms): 34 s on 4 vCPUs (AMD EPYC).", "icet and the learned potential PET-MAD, search for a special quasirandom structure, and its relaxation to start DFT from (56 atoms): 33 s on 4 vCPUs (AMD EPYC).", "Together these used 3.4 vCPU-hours.", "Of these, the runs added for a random alloy's supercell (methods run: r²SCAN, a learned potential) used 3.3 vCPU-hours.", "A calculation may also rest on runs that weren't added for it.", "Its runs, timed or not, include those on its pure end members."]}}